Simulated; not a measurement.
{"formula": "LiPuCo2P2", "space_group": "P-3m1", "property": "relaxed structure and formation energy", "method": {"name": "r²SCAN", "program": "dft", "known_error": "On compounds of Pa to Cm in our tests, with or without rVV10, it missed over 50 measured formation enthalpies by 0.07 to 0.08 eV per atom and 147 volumes by 2.2% on average."}, "notes": ["A learned potential took the relaxation's first steps, and DFT finished it. No distortion of lower symmetry was looked for, except any that an order of spins or orbitals brings, so the crystal may be unstable against one.", "The values with spin–orbit coupling rest on a further run, with no atom moved and the spins started along c. All the others leave it out. With Pa to Cm we haven't tested the coupling's effect on the formation energy against measurement, and it can differ much between functionals and between programs.", "The hull is built from a list of measured and predicted phases of these elements, in the same method. Most of those were relaxed by a learned potential and then loosely by DFT, which in a few left the potential's cell as it was.", "In our tests the cohesive energies of 22 transition metals missed by 0.4 eV per atom on average, and a compound carries its elements' errors in proportion.", "In our tests the cohesive energies of Th to Cm missed by up to 1 eV per atom.", "The density takes Pu's mass number as 244.", "The states at the Fermi level are averaged over about 0.1 eV.", "Our list of phases has no other structure of this formula, so none was compared.", "r²SCAN puts the magnetic metals Cr, Fe and Co too low in energy beside many of their compounds, so one that has been made can seem unstable, most of all where that element is among its competing phases. In our tests, the formation energies of CoSb, Co₂P, Zr₂Co, HfCo₂, FeGe, FeSi and Cr₃Si lay about 0.1 to 0.2 eV per atom above measured ones, but those of Pt's alloys with Cr or Fe (CrPt₃, FePt, FePt₃ and Fe₃Pt) lay about as far below.", "A partly filled 5f shell has several states in r²SCAN, and a calculation can end in one that is up to 0.1 eV per atom above the lowest, with another gap and another ranking of the magnetic orders. In our tests, r²SCAN's volumes for metals with moments on plutonium ran from 6% too small to 10% too large.", "The moments on plutonium are the spins alone, without the orbital moment, which opposes the spin and is usually as large or larger. The real moments on plutonium, and their order, may be quite different, and in many such metals they vanish. With five 5f electrons plutonium's real moment is about 1 μB at most, and with six it is zero, so a larger spin here doesn't mean a larger real moment.", "Plutonium has no stable isotope, so this crystal is radioactive.", "DFT can miss strong correlation in the 5f bands of plutonium, so the real states at the Fermi level may be quite different.", "r²SCAN can give a metal moments that are too large, or that the real one lacks, and can choose the wrong order."], "caution": "Some of these results are doubtful; see the notes after them.", "values": {"formation_energy_eV_per_atom": -0.85, "energy_above_hull_meV_per_atom": 10, "cohesive_energy_eV_per_atom": 4.36, "band_gap_eV": 0.0, "states_at_fermi_level_per_eV_per_atom": 0.42, "unenhanced_sommerfeld_coefficient_mJ_per_K2_per_mol_of_atoms": 1.0, "density_g_per_cm3": 8.82, "volume_Å3_per_atom": 13.52, "magnetic_order": "antiferromagnetic", "kind_of_order_is_decided_in_this_method": true, "net_moment_μB_per_formula_unit": 0.0, "formation_energy_with_spin_orbit_eV_per_atom": -0.852, "band_gap_with_spin_orbit_eV": 0.0, "states_at_fermi_level_with_spin_orbit_per_eV_per_atom": 0.44, "dimensions_of_bonding": 3, "is_polar": false, "nearest_neighbours_Å": {"Co–P": 2.23, "Li–Co": 2.35, "Pu–P": 2.87}, "neighbours": {"Li": "6 Co at 2.35 Å and 6 P at 2.60 Å", "Pu": "6 P at 2.87 Å, 2 Li at 3.24 Å and 6 Co at 3.25 Å [PuP₆ octahedron, angles 83 to 97°]", "Co": "4 P (1 at 2.23 and 3 at 2.26 Å), 3 Li at 2.35 Å, 3 Co at 2.76 Å and 3 Pu at 3.25 Å [CoP₄ tetrahedron, angles 104 to 114°]", "P": "4 Co (1 at 2.23 and 3 at 2.26 Å), 3 Li at 2.60 Å and 3 Pu at 2.87 Å"}, "shortest_distances_of_other_pairs_Å": {"Li–Li": 3.8, "Pu–Pu": 3.8}, "lowest_mixture_of_other_formulas": [{"formula": "PuCo2P2", "space_group": "I4/mmm", "share_of_atoms": 0.556, "formation_energy_eV_per_atom": -0.931, "structure_is_by_analogy": true}, {"formula": "Li3P", "space_group": "P6_3/mmc", "share_of_atoms": 0.222, "formation_energy_eV_per_atom": -0.799, "structure_is_from": "the Materials Project"}, {"formula": "PuP", "space_group": "Fm-3m", "share_of_atoms": 0.111, "formation_energy_eV_per_atom": -1.485, "structure_is_from": "the Materials Project"}, {"formula": "Co", "share_of_atoms": 0.111}], "energy_above_that_mixture_meV_per_atom": 10}, "structure": {"cell": {"a": 3.802, "c": 6.479}, "sites": [["Li", "1a", 0, 0, 0], ["Pu", "1b", 0, 0, 0.5], ["Co", "2d", "1/3", "2/3", 0.1292], ["P", "2d", "1/3", "2/3", 0.7857]], "relaxed_in": "r²SCAN", "before_relaxation": {"source": "a calculated one from the Alexandria database", "space_group": "P-3m1", "cell": {"a": 3.838, "c": 6.424}, "sites": [["Li", "1a", 0, 0, 0], ["Pu", "1b", 0, 0, 0.5], ["Co", "2d", "1/3", "2/3", 0.1328], ["P", "2d", "1/3", "2/3", 0.7819]]}}, "notes_on_the_results": {"notes": ["Through its 6 P, Li shares faces with 2 Pu and 6 Co, edges with 6 Li, and corners with 12 Pu and 6 Co. Through its 6 P, Pu shares faces with 2 Li, edges with 6 Pu and 6 Co, and corners with 12 Li and 12 Co. Through its 4 P, Co shares faces with 3 Li, edges with 3 Pu and 3 Co, and corners with 3 Li, 6 Pu and 6 Co (Co–P–Co 114°).", "The formation energy is relative to bcc Li, distorted δ-Pu (not its usual form, antiferromagnetic in r²SCAN, unlike the real metal), ferromagnetic fcc Co (lower in r²SCAN than its usual form) and black P (measured enthalpies usually start from red P or else from white P, which lies higher).", "In its magnetic order, a distortion strains the crystal by up to 0.5%, which is averaged out in the structure that is given."]}, "run_times": {"relaxation_and_ground_state": ["The learned potential PET-OMat, first guess at the structure, which DFT may not use (6 atoms): 13 s on 4 vCPUs (AMD EPYC).", "r²SCAN single point, 9 runs (spin-polarised): from 17 s (6 atoms, 450 k-points, light settings) to 2.1 min (6 atoms, 1,536 k-points) on 4 vCPUs (Intel Xeon), summing to 7.3 min.", "r²SCAN single point, 6 runs (12 atoms, spin-polarised): from 23 s to 44 s (both of those: 288 k-points, light settings) on 16 vCPUs (Intel Xeon), summing to 3.5 min.", "r²SCAN relaxation, 2 runs (spin-polarised, 6 steps): 45 s (6 atoms, 576 k-points) and 96 s (12 atoms, 240 k-points) on 16 vCPUs (Intel Xeon).", "r²SCAN single point with band energies (12 atoms, 768 k-points, bands at 372 k-points, spin-polarised): 1.7 min on 16 vCPUs (Intel Xeon).", "r²SCAN single point with density of states (12 atoms, 135 k-points, 1,080-point k-mesh for the density of states, spin-polarised): 36 s on 16 vCPUs (Intel Xeon).", "r²SCAN+SOC single point with density of states (12 atoms, 135 k-points, 1,080-point k-mesh for the density of states): 6.8 min on 16 vCPUs (Intel Xeon).", "Together these used 4.5 vCPU-hours."]}}